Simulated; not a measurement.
{"formula": "Hf2ZrPd4As4", "space_group": "Pm", "property": "plasma frequency and Fermi velocity", "method": {"name": "r²SCAN", "program": "The DFT code and BoltzTraP2 26.3.1", "known_error": "In our tests on 28 metals, its plasma frequencies missed the measured ones by 13% in the median and were mostly too high, most of all in the magnets Fe and FeSn, at 1.7 and 2.6 times the measured."}, "notes": ["BoltzTraP2 interpolated the bands from 2040 irreducible k-points. The sums over the Fermi surface are at 300 K, without spin–orbit coupling. The plasma frequency is Drude's, unscreened. All electrons are taken to have one mean free path λ, which isn't calculated. Correlations that make electrons heavier are left out."], "caution": "Some of these results are doubtful; see the notes after them.", "structure": {"cell": {"a": 6.599, "b": 3.908, "c": 7.692, "beta": 90.47}, "sites": [["Hf", "1a", 0, 0, 0], ["Hf", "1a", 0.4944, 0, 0.1302], ["Zr", "1b", 0.5763, 0.5, 0.5093], ["Pd", "1a", 0.408, 0, 0.7588], ["Pd", "1a", 0.8967, 0, 0.3805], ["Pd", "1b", 0.1899, 0.5, 0.2572], ["Pd", "1b", 0.6765, 0.5, 0.8813], ["As", "1a", 0.2928, 0, 0.4454], ["As", "1a", 0.8166, 0, 0.6952], ["As", "1b", 0.2694, 0.5, 0.9341], ["As", "1b", 0.7833, 0.5, 0.1939]], "relaxed_in": "r²SCAN", "starting_structure": "a calculated one from the Open Quantum Materials Database"}, "values": {"plasma_frequency_eV": 0.92, "rms_fermi_velocity_1e5_m_per_s": 2.56, "resistivity_times_mean_free_path_1e-16_ohm_m2": 162, "lowest_plasma_frequency_eV": 0.68, "highest_plasma_frequency_eV": 1.06, "resistivity_times_mean_free_path_along_best_axis_1e-16_ohm_m2": 108, "resistivity_times_mean_free_path_along_worst_axis_1e-16_ohm_m2": 331}, "ground_state": {"method": "r²SCAN", "program": "dft", "energy_above_hull_meV_per_atom": 1, "magnetic_order": "none"}, "notes_on_the_results": {"notes": ["The plasma frequency is 1.06 eV along b, 0.99 at 12° from [101] and 0.68 at 3° from [10−1], with a root mean square of 0.92. On their own k-mesh, these sums have 0.090 states per eV and atom at the Fermi level.", "The resistivity times λ is 108 × 10⁻¹⁶ Ω m² along b, 162 at 13° from [101] and 331 at 5° from [10−1], with a harmonic mean of 162.", "In this method it has few carriers, whose number rests on a slight overlap of the bands, so these figures are only rough."]}, "run_times": {"this_property": ["r²SCAN single point with band energies, 8 runs (11 atoms, 216 k-points): from 20 s (bands at 105 k-points) to 65 s (bands at 1,020 k-points) on 16 vCPUs (AMD EPYC), summing to 6.2 min.", "BoltzTraP2, band interpolation and Boltzmann transport, 4 runs (11 atoms, 4 bands): from 2 s (105 irreducible k-points) to 17 s (2,040 irreducible k-points) on 4 vCPUs (AMD EPYC), summing to 26 s.", "Together these used 1.7 vCPU-hours."]}}